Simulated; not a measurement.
{"formula": "Ni3Cu", "space_group": "P-6m2", "property": "Bader charges", "method": {"name": "r²SCAN, with Bader's analysis of the density", "program": "our DFT code", "known_error": "In our tests on over 100 crystals, our DFT code's and VASP's mean charges of an element differed by 0.01 e in the median, and by about 0.3 e at most, in perchlorates, where our DFT code's match a calculation with all the electrons."}, "notes": ["A Bader charge is not an oxidation state: in a salt it's usually smaller, and in an alloy it also counts how the atoms share the space.", "Our own script averages the atoms' charges, and gives any maximum of the density on a bond between two like atoms of a non-metal or metalloid to those atoms.", "Electrons between the atoms, as in an electride, count as an atom's unless the density has a maximum there.", "The remaining notes are on the crystal's structure and ground state.", "r²SCAN can give a metal moments that are too large, or that the real one lacks, and can choose the wrong order."], "caution": "The crystal's structure or ground state is in some doubt; see the notes after the results.", "structure": {"cell": {"a": 2.47, "c": 8.147}, "sites": [["Ni", "1a", 0, 0, 0], ["Ni", "2h", "1/3", "2/3", 0.2455], ["Cu", "1f", "2/3", "1/3", 0.5]], "relaxed_in": "r²SCAN", "starting_structure": "a calculated one from the Alexandria database"}, "values": {"mean_charges_e": {"Ni": -0.01, "Cu": 0.02}, "mean_basin_volumes_Å3": {"Ni": 10.7, "Cu": 10.8}}, "ground_state": {"method": "r²SCAN", "program": "our DFT code", "energy_above_hull_meV_per_atom": 37, "magnetic_order": "ferromagnetic", "kind_of_order_is_decided_in_this_method": false}, "notes_on_the_results": {"notes": ["The remaining notes are on the crystal's structure and ground state.", "Another structure of this formula, one from Alexandria in space group R-3m, lies 11 meV per atom below the crystal.", "The magnetic order is undecided, since the lowest states are too close to rank with confidence."]}, "run_times": {"this_property": ["Our DFT code, r²SCAN single point with Bader charges (4 atoms, 5,832 k-points, spin-polarised): 1.9 min on 4 vCPUs (AMD EPYC)."]}}